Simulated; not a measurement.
{"formula": "GdYScSbO7", "space_group": "Imma", "property": "magnetic ordering temperature, exchange couplings and magnons", "method": {"name": "r²SCAN fit to collinear orders' energies, with a classical Monte Carlo", "program": "The DFT code and UppASD 6.0.2", "known_error": "Our tests had too few crystals with such spins to give its error."}, "notes": ["These values belong to the calculated collinear order, which may well not be the real one, and another order would have others.", "The couplings are from the energies of collinear orders, with the relaxed crystal held. 14 runs were made, in cells of up to 44 atoms. The k-meshes have 18 to 45 points.", "The model leaves out anisotropy, which can hold a collinear order against a small gain.", "The Curie–Weiss temperature is much rougher than an ordering temperature, and can have the wrong sign where couplings compete.", "A coupling's neighbours are the number of such pairs that an atom of its first site has, on average.", "With the same couplings, quantum spins S would have mean-field and Curie–Weiss temperatures (S + 1)/S times as large as these classical ones.", "The model leaves out the spins' dipolar energy, which matters where they order at a few kelvin.", "The values leave out spin–orbit coupling.", "The remaining notes are on the crystal's structure and ground state.", "The gap in r²SCAN is typically 20 to 30% too narrow, by our tests.", "r²SCAN can choose the wrong magnetic order, or give one to a crystal that really has none."], "caution": "Some of these results are doubtful; see the notes after them.", "structure": {"cell": {"a": 7.308, "b": 7.404, "c": 10.357}, "sites": [["Gd", "4a", 0, 0, 0], ["Y", "4c", 0.25, 0.25, 0.25], ["Sc", "4d", 0.25, 0.25, 0.75], ["Sb", "4b", 0, 0, 0.5], ["O", "4e", 0, 0.25, 0.1322], ["O", "4e", 0, 0.25, 0.4292], ["O", "4e", 0, 0.25, 0.8478], ["O", "16j", 0.1991, 0.0292, 0.6259]], "relaxed_in": "r²SCAN", "starting_structure": "a calculated one from the Materials Project"}, "values": {"neel_temperature_K": null, "mean_field_temperature_K": null, "curie_weiss_temperature_K": -5.8, "model_keeps_the_order": false, "magnon_bandwidth_meV": null, "mean_spins_with_what_they_induce_μB": {"Gd": 7.0}, "chief_couplings": [{"pair": "Gd–Gd", "distance_Å": 3.7, "neighbours": 2, "spins": "opposed", "J_meV": -0.74}, {"pair": "Gd–Gd", "distance_Å": 6.34, "neighbours": 4, "spins": "opposed", "J_meV": 0.0}, {"pair": "Gd–Gd", "distance_Å": 7.31, "neighbours": 2, "spins": "parallel", "J_meV": 0.0}, {"pair": "Gd–Gd", "distance_Å": 7.34, "neighbours": 4, "spins": "parallel", "J_meV": 0.0}]}, "ground_state": {"method": "r²SCAN", "program": "dft", "energy_above_hull_meV_per_atom": 0, "magnetic_order": "antiferromagnetic"}, "notes_on_the_results": {"notes": ["They are fitted to E = −Σ J e·e over pairs of unit vectors, so a positive J favours parallel spins. There are 6 couplings, out to 7.4 Å, which take in those of longer bonds. Of the couplings, 2 are too small to tell from none, and taken as none. The fit misses the energies by 0.00 meV per spin, where those energies span 1.5 meV per spin.", "All of one atom's couplings add up to: Gd +1.44 meV. In such a sum each counts as positive where it favours this order. In the model, parallel spins lie 1.5 meV per spin above this order, with the structure held.", "Cooled in UppASD, the model ends in a spiral or canted state, 0.03 meV per spin below this order. That gain is 4.2% of the cooled state's energy. In that state the Gd–Gd pairs at 6.34 Å that are opposed in this order have a mean cosine of +0.92, and the Gd–Gd pairs at 7.34 Å that are parallel in this order have a mean cosine of −0.92.", "In a classical Monte Carlo (UppASD) the cooled state orders at 0.85 K, against 5.8 K in mean field. Since that state isn't the collinear order that was calculated, neither of its temperatures is given as a value. Its couplings of over a twentieth of the strongest join the spins only into chains. The Monte Carlo's figure then rests on what little holds the order together, and on the shape of the sample that was simulated, so it isn't given as a value. Whether and where the real crystal orders would also depend on quantum fluctuations and on the anisotropy, which is left out."]}, "run_times": {"this_property": ["r²SCAN single point, 13 runs (spin-polarised): from 6 s (22 atoms, 45 k-points) to 30 s (44 atoms, 24 k-points) on 16 vCPUs, summing to 4.2 min.", "r²SCAN single point (22 atoms, 45 k-points, spin-polarised): 21 s on 4 vCPUs (AMD EPYC).", "UppASD, classical Heisenberg Monte Carlo temperature scan with the model's ground state (2 spins and 12 couplings per cell, supercells of some thousands of spins): 44 s on 16 vCPUs (AMD EPYC).", "Together these used 80 vCPU-minutes."]}}